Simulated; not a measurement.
{"formula": "SrZn2Ge2", "space_group": "P4/nmm", "property": "relaxed structure and formation energy", "method": {"name": "r²SCAN", "program": "dft", "known_error": "On alloys and other crystals with few anions or none in our tests, it missed measured formation enthalpies by 0.05 eV per atom and volumes by 1.5% on average. Its competing phases and elements may have used any of our builds. Put on one zero, their energies agreed within 0.13 meV per atom in nine of ten, but about one magnetic run in fifty ended in another state."}, "notes": ["A learned potential took the relaxation's first steps, and DFT finished it. No distortion of lower symmetry was looked for, except any that an order of spins or orbitals brings, so the crystal may be unstable against one.", "The hull is built from a list of measured and predicted phases of these elements, in the same method. Most of those were relaxed by a learned potential and then loosely by DFT, which in a few left the potential's cell as it was.", "The states at the Fermi level are averaged over about 0.1 eV.", "A label such as Zn1 counts that element's sites, in the structure's order.", "The formation energy is relative to fcc Sr (ferromagnetic in r²SCAN, unlike the real metal; the moments lower that metal by about 8 meV per Sr atom), hcp Zn and diamond Ge."], "caution": "Some of these results are doubtful; see the notes after them.", "structure": {"origin_choice": 2, "cell": {"a": 4.361, "c": 10.622}, "sites": [["Sr", "2c", 0.25, 0.25, 0.2491], ["Zn", "2a", 0.75, 0.25, 0], ["Zn", "2c", 0.25, 0.25, 0.6328], ["Ge", "2b", 0.75, 0.25, 0.5], ["Ge", "2c", 0.25, 0.25, 0.8664]], "relaxed_in": "r²SCAN", "before_relaxation": {"source": "a calculated one from the Alexandria database", "space_group": "P4/nmm", "origin_choice": 2, "cell": {"a": 4.392, "c": 10.803}, "sites": [["Sr", "2c", 0.25, 0.25, 0.2489], ["Zn", "2a", 0.75, 0.25, 0], ["Zn", "2c", 0.25, 0.25, 0.6336], ["Ge", "2b", 0.75, 0.25, 0.5], ["Ge", "2c", 0.25, 0.25, 0.8665]]}}, "values": {"formation_energy_eV_per_atom": -0.422, "energy_above_hull_meV_per_atom": 0, "cohesive_energy_eV_per_atom": 2.92, "band_gap_eV": 0.0, "states_at_fermi_level_per_eV_per_atom": 0.22, "unenhanced_sommerfeld_coefficient_mJ_per_K2_per_mol_of_atoms": 0.51, "density_g_per_cm3": 5.98, "volume_Å3_per_atom": 20.2, "magnetic_order": "none", "dimensions_of_bonding": 3, "is_polar": false, "nearest_neighbours_Å": {"Zn–Ge": 2.48, "Sr–Ge": 3.32}, "neighbours": {"Sr": "8 Ge (4 at 3.32 and 4 at 3.44 Å) and 8 Zn (4 at 3.33 and 4 at 3.43 Å) [1 more Ge at 4.07 Å]", "Zn1": "4 Ge at 2.60 Å, 4 Zn at 3.08 Å and 4 Sr at 3.43 Å", "Zn2": "5 Ge (1 at 2.48 and 4 at 2.60 Å) and 4 Sr at 3.33 Å", "Ge1": "4 Zn at 2.60 Å, 4 Ge at 3.08 Å and 4 Sr at 3.44 Å [distorted cuboctahedron]", "Ge2": "5 Zn (1 at 2.48 and 4 at 2.60 Å) and 4 Sr at 3.32 Å"}, "lowest_mixture_of_other_formulas": [{"formula": "Sr2Zn5Ge3", "space_group": "P4mm", "share_of_atoms": 0.571, "formation_energy_eV_per_atom": -0.419, "structure_is_by_analogy": true}, {"formula": "Sr3Zn4Ge4", "space_group": "Immm", "share_of_atoms": 0.314, "formation_energy_eV_per_atom": -0.53, "structure_is_from": "Alexandria"}, {"formula": "Ge", "share_of_atoms": 0.114}], "energy_above_that_mixture_meV_per_atom": -16}, "measured": ["Measured on Sr(ZnGe)2 (I4/mmm): band gap 0 eV (metallic, no gap)."], "notes_on_the_results": {"notes": ["Another structure of this formula, one from the Materials Project in space group I4/mmm, lies 2 meV per atom above the crystal, which counts as a tie, and has nearly the same volume.", "The relaxed crystal is itself among the listed phases, one built by analogy with a form of SrZn₂Sn₂.", "No lower state came from starting with parallel spins.", "Its electrons could fill whole bands, but these overlap the next by at least 0.86 eV."]}, "run_times": {"relaxation_and_ground_state": ["The learned potential PET-MAD, first guess at the structure, which DFT may not use (10 atoms): 12 s on 4 vCPUs (AMD EPYC).", "r²SCAN single point, 5 runs (10 atoms): from 12 s (192 k-points, light settings) to 21 s (432 k-points) on 4 vCPUs (Intel Xeon), summing to 89 s.", "r²SCAN relaxation, 2 runs (10 atoms): 7 s (196 k-points, 6 steps) and 9 s (432 k-points, 4 steps) on 16 vCPUs.", "r²SCAN single point with band energies (10 atoms, 256 k-points, bands at 121 k-points): 8 s on 16 vCPUs (AMD EPYC).", "Together these used 13 vCPU-minutes."]}}